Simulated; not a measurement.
{"formula": "CoRhP", "space_group": "Pnma", "property": "relaxed structure and formation energy", "method": {"name": "r²SCAN", "program": "dft", "known_error": "On magnetic metals in our tests, it missed measured formation enthalpies by 0.08 eV per atom and volumes by 2% on average. Its competing phases and elements may have used any of our builds. Put on one zero, their energies agreed within 0.13 meV per atom in nine of ten, but about one magnetic run in fifty ended in another state."}, "notes": ["A learned potential took the relaxation's first steps, and DFT finished it. No distortion of lower symmetry was looked for, except any that an order of spins or orbitals brings, so the crystal may be unstable against one.", "The hull is built from a list of measured and predicted phases of these elements, in the same method. Most of those were relaxed by a learned potential and then loosely by DFT, which in a few left the potential's cell as it was.", "In our tests the cohesive energies of 22 transition metals missed by 0.4 eV per atom on average, and a compound carries its elements' errors in proportion.", "The states at the Fermi level are averaged over about 0.1 eV.", "r²SCAN puts the magnetic metals Cr, Fe and Co too low in energy beside many of their compounds, so one that has been made can seem unstable, most of all where that element is among its competing phases. In our tests, the formation energies of CoSb, Co₂P, Zr₂Co, HfCo₂, FeGe, FeSi and Cr₃Si lay about 0.1 to 0.2 eV per atom above measured ones, but those of Pt's alloys with Cr or Fe (CrPt₃, FePt, FePt₃ and Fe₃Pt) lay about as far below.", "r²SCAN can give a metal moments that are too large, or that the real one lacks, and can choose the wrong order."], "caution": "Some of these results are doubtful; see the notes after them.", "structure": {"cell": {"a": 5.805, "b": 3.628, "c": 6.634}, "sites": [["Co", "4c", 0.1386, 0.25, 0.0646], ["Rh", "4c", 0.0395, 0.25, 0.6649], ["P", "4c", 0.2678, 0.25, 0.3753]], "relaxed_in": "r²SCAN", "before_relaxation": {"source": "a calculated one from the Alexandria database", "space_group": "Pnma", "cell": {"a": 5.782, "b": 3.671, "c": 6.71}, "sites": [["Co", "4c", 0.1404, 0.25, 0.0658], ["Rh", "4c", 0.0354, 0.25, 0.6659], ["P", "4c", 0.2669, 0.25, 0.3762]]}}, "values": {"formation_energy_eV_per_atom": -0.581, "energy_above_hull_meV_per_atom": 69, "cohesive_energy_eV_per_atom": 5.1, "band_gap_eV": 0.0, "states_at_fermi_level_per_eV_per_atom": 0.55, "unenhanced_sommerfeld_coefficient_mJ_per_K2_per_mol_of_atoms": 1.29, "density_g_per_cm3": 9.17, "volume_Å3_per_atom": 11.64, "magnetic_order": "ferromagnetic", "kind_of_order_is_decided_in_this_method": false, "net_moment_μB_per_formula_unit": 0.72, "dimensions_of_bonding": 3, "is_polar": false, "nearest_neighbours_Å": {"Co–P": 2.19, "Rh–P": 2.33}, "neighbours": {"Co": "4 P (2 at 2.19 and 2 at 2.27 Å), 2 Co at 2.57 Å and 6 Rh at 2.69 to 2.78 Å [CoP₄ tetrahedron, angles 100 to 116°]", "Rh": "5 P (1 at 2.33, 2 at 2.55 and 2 at 2.56 Å), 6 Co at 2.69 to 2.78 Å and 4 Rh (2 at 2.88 and 2 at 3.11 Å)", "P": "4 Co (2 at 2.19 and 2 at 2.27 Å) and 5 Rh (1 at 2.33, 2 at 2.55 and 2 at 2.56 Å)"}, "lowest_mixture_of_other_formulas": [{"formula": "Co2P", "space_group": "Fm-3m", "share_of_atoms": 0.5, "formation_energy_eV_per_atom": -0.455, "structure_is_by_analogy": true}, {"formula": "Rh2P", "space_group": "Fm-3m", "share_of_atoms": 0.5, "formation_energy_eV_per_atom": -0.844, "structure_is_from": "the Materials Project"}], "energy_above_that_mixture_meV_per_atom": 69}, "notes_on_the_results": {"notes": ["Through its 4 P, Co shares edges with 2 Co and 6 Rh, and corners with 8 Co (Co–P–Co 106 to 127°) and 8 Rh. Through its 5 P, Rh shares edges with 6 Co and 6 Rh, and corners with 8 Co and 8 Rh (Rh–P–Rh 134 to 139°).", "The formation energy is relative to ferromagnetic fcc Co (lower in r²SCAN than its usual form), fcc Rh and black P (measured enthalpies usually start from red P or else from white P, which lies higher).", "Another structure of this formula, one built by analogy with a form of NiRhP, in space group P4/nmm, lies 21 meV per atom below the crystal. That structure has a formation energy of −0.602 eV per atom and 11.8 Å³ per atom, and is listed with 6 atoms in its primitive cell. On its own mesh of k-points, that structure's gap is zero in r²SCAN (a full calculation may find another magnetic order, and a gap that differs by about 1 eV).", "The Co₂P in the mixture lies 50 meV per atom below a measured form, which is in space group Pnma (COD 9009202).", "The magnetic order is undecided, since the lowest states are too close to rank with confidence."]}, "run_times": {"relaxation_and_ground_state": ["The learned potential PET-OMat, first guess at the structure, which DFT may not use (12 atoms): 15 s on 4 vCPUs (AMD EPYC).", "r²SCAN single point, 7 runs (12 atoms): from 13 s (224 k-points, light settings) to 28 s (240 k-points, spin-polarised, light settings) on 4 vCPUs (Intel Xeon), summing to 2.5 min.", "r²SCAN single point, 12 runs (spin-polarised): from 10 s (12 atoms, 224 k-points, light settings) to 88 s (24 atoms, 360 k-points) on 16 vCPUs (Intel Xeon), summing to 8.4 min.", "r²SCAN relaxation, 3 runs (spin-polarised): from 26 s (12 atoms, 280 k-points, 5 steps) to 98 s (24 atoms, 189 k-points, 6 steps) on 16 vCPUs (Intel Xeon), summing to 3.0 min.", "r²SCAN single point, 2 runs (12 atoms, 224 k-points, spin-polarised, light settings): 4.2 min each on 4 vCPUs (Intel Xeon).", "r²SCAN single point (24 atoms, 112 k-points, spin-polarised, light settings): 1.8 min on 16 vCPUs (Intel Xeon).", "r²SCAN single point with band energies (12 atoms, 720 k-points, bands at 282 k-points, spin-polarised): 40 s on 16 vCPUs (Intel Xeon).", "Together these used 4.4 vCPU-hours."]}}